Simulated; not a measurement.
{"formula": "SrCu3Si2", "space_group": "C2/m", "property": "electric field gradients and quadrupole couplings", "method": {"name": "r²SCAN", "program": "dft", "known_error": "In our tests on 74 crystals, 83 quadrupole couplings of various elements lay typically 10% from the measured ones, and within 25% four times in five, though small ones can be far off."}, "notes": ["The gradients are for atoms at rest. Vzz is the tensor's principal value of largest size. A coupling is the size of eQVzz/h, for the isotope's tabulated quadrupole moment Q (Stone, IAEA, INDC(NDS)-0833, 2021). A site's number counts its element's sites in the structure's order."], "caution": "Some of these results are doubtful; see the notes after them.", "structure": {"cell": {"a": 15.26, "b": 3.995, "c": 7.151, "beta": 113.35}, "sites": [["Sr", "4i", 0.1556, 0, 0.0737], ["Cu", "4i", 0.029, 0, 0.3597], ["Cu", "4i", 0.3158, 0, 0.5563], ["Cu", "4i", 0.412, 0, 0.3498], ["Si", "4i", 0.1798, 0, 0.6408], ["Si", "4i", 0.4803, 0, 0.8169]], "relaxed_in": "r²SCAN", "starting_structure": "a calculated one from the Alexandria database"}, "values": {"sites": {"Sr": {"Vzz_1e21_V_per_m2": -1.92, "asymmetry": 0.22, "isotope": "87Sr", "quadrupole_coupling_size_MHz": 14.2, "highest_NQR_line_MHz": 2.36}, "Cu1": {"Vzz_1e21_V_per_m2": -0.51, "asymmetry": 0.88, "Vzz_axis": "along c", "isotope": "63Cu", "quadrupole_coupling_size_MHz": 2.7, "highest_NQR_line_MHz": 1.51}, "Cu2": {"Vzz_1e21_V_per_m2": -1.08, "asymmetry": 0.02, "Vzz_axis": "towards a neighbouring Si", "isotope": "63Cu", "quadrupole_coupling_size_MHz": 5.74, "highest_NQR_line_MHz": 2.87}, "Cu3": {"Vzz_1e21_V_per_m2": -2.59, "asymmetry": 0.77, "Vzz_axis": "along its bonds to Cu and Si", "isotope": "63Cu", "quadrupole_coupling_size_MHz": 13.8, "highest_NQR_line_MHz": 7.53}, "Si1": {"Vzz_1e21_V_per_m2": -0.92, "asymmetry": 0.7}, "Si2": {"Vzz_1e21_V_per_m2": 3.29, "asymmetry": 0.25}}}, "ground_state": {"method": "r²SCAN", "program": "dft", "energy_above_hull_meV_per_atom": 54, "magnetic_order": "none"}, "notes_on_the_results": {"notes": ["At Cu1, a coarser mesh of k-points changes the gradient by 17%.", "At Cu2, a coarser mesh of k-points changes the gradient by 8%.", "By Löwdin's projections, Cu1's d orbitals hold 9.71 electrons, and dxy + dx²−y² − (dxz + dyz)/2 − dz² is 0.00, with z along the axis of Vzz; Cu2's d orbitals hold 9.70 electrons, and dxy + dx²−y² − (dxz + dyz)/2 − dz² is +0.03, with z along the axis of Vzz; Cu3's d orbitals hold 9.72 electrons, and dxy + dx²−y² − (dxz + dyz)/2 − dz² is +0.04, with z along the axis of Vzz. These counts move charge from anions to cations, so they compare only between sites with like neighbours, and to about 0.03 electron. A positive imbalance makes Vzz more positive, but uneven p orbitals, which aren't counted, often outweigh it.", "At Sr, Si1 and Si2, a coarser mesh of k-points may change the gradient by up to a quarter, or by 0.04 × 10²¹ V/m² where it is small.", "Where the asymmetry is near 1, Vzz's sign and axis say little."]}, "run_times": {"this_property": ["r²SCAN single point with electric field gradients, 2 runs (12 atoms): 17 s (450 k-points) and 30 s (1,024 k-points) on 16 vCPUs (AMD EPYC).", "r²SCAN single point (12 atoms, 450 k-points): 23 s on 16 vCPUs (AMD EPYC).", "Together these used 19 vCPU-minutes."]}}